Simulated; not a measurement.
{"formula": "BaSc2S4", "space_group": "Cmcm", "property": "orbital make-up of the electronic states", "method": {"name": "r²SCAN, with Löwdin's projections of the states", "program": "our DFT code", "known_error": "In our tests on 61 crystals, our DFT code and VASP agreed within 0.05 eV on a centre and 1 point on a share nine times in ten, but another choice of orbitals often changes a share by 10 to 60% of itself, and typically moves a centre by 0.1 eV, or by 0.3 for an early metal's d and 0.7 for a metal's p."}, "notes": ["Our DFT code projects the states on free atoms' orbitals, made orthogonal by Löwdin's method, and our own script averages over energy, so counts and shares are approximate.", "A shell's centre is the mean energy of the middle 80% of its filled states, over all its element's atoms, and its marks are the means around their 10% and 90% points. Its count includes its share of the bonds, so a formally empty shell has one too.", "Energies are from the valence-band top, and states are counted down to −17 eV. A shell may have gaps between its marks, so its centre is a mean and needn't be a level. Weight in a distant band can pull a mark far out, and the centre too.", "The shares of the highest filled and the lowest empty state are means over any states that are degenerate with them. Those within 0.3 eV can differ, since a flatter band nearby can outweigh that state.", "The rest of the states lies in shells that aren't named, such as most elements' outer s, or in no orbital, as between the atoms. Most metals' empty p shells aren't projected on, so their neighbours' counts and shares take in part of that weight.", "The empty d shell of Ba is projected on for the shares, and not for the counts.", "The d shells of Ba and Sc are wide enough to take in part of the neighbours' states, so their weight in the filled states can be too high.", "These states are calculated without spin–orbit coupling, which would split Ba 5p.", "The remaining notes are on the crystal's structure and ground state.", "The gap in r²SCAN is typically 20 to 30% too narrow, by our tests."], "caution": "The crystal's structure or ground state is in some doubt; see the notes after the results.", "structure": {"cell": {"a": 3.881, "b": 12.588, "c": 13.099}, "sites": [["Ba", "4c", 0, 0.1087, 0.25], ["Sc", "8f", 0, 0.3642, 0.0658], ["S", "4a", 0, 0, 0], ["S", "4c", 0, 0.4208, 0.25], ["S", "8f", 0, 0.2649, 0.6053]], "relaxed_in": "r²SCAN", "starting_structure": "a calculated one from the Alexandria database"}, "values": {"filled_shells": {"Ba 5p": {"electrons_per_atom": 6.0, "centre_eV": -11.92, "lower_mark_eV": -13.0, "upper_mark_eV": -10.7}, "Sc 3d": {"electrons_per_atom": 1.6, "centre_eV": null, "lower_mark_eV": null, "upper_mark_eV": -1.1}, "S 3p": {"electrons_per_atom": 5.0, "centre_eV": -2.1, "lower_mark_eV": -3.6, "upper_mark_eV": -0.7}}, "shares_within_0.3_eV_of_the_valence_band_top_percent": {"S 3p": 91, "Sc 3d": 5, "Ba 5d": 2, "the rest": 2}, "shares_within_0.3_eV_of_the_conduction_band_bottom_percent": {"Sc 3d": 72, "Ba 5d": 16, "S 3p": 5, "the rest": 7}, "shares_of_the_highest_filled_state_percent": {"S 3p": 92, "Sc 3d": 5, "Ba 5d": 1, "the rest": 1}, "shares_of_the_lowest_empty_state_percent": {"Sc 3d": 71, "Ba 5d": 20, "S 3p": 2, "the rest": 7}}, "ground_state": {"method": "r²SCAN", "program": "our DFT code", "energy_above_hull_meV_per_atom": 37, "magnetic_order": "none"}, "notes_on_the_results": {"notes": ["Part of Sc 3d lies far down, among the s bands, which pull its lower mark down to −9.0 eV, and can pull its centre too, which comes out at −2.69 eV, so neither is given as a value.", "The highest energy at which Ba 5p holds most of the states is −11.36 eV, with no empty range between that and the next filled states.", "The remaining notes are on the crystal's structure and ground state.", "The crystal lies 37 meV per atom above another structure of this formula, one built by analogy with a form of SrSc₂S₄, in space group Pnma."]}, "run_times": {"this_property": ["Our DFT code, r²SCAN single point with density of states, 2 runs (14 atoms, 147 k-points, 1,125-point k-mesh for the density of states): 29 to 30 s each on 16 vCPUs (AMD EPYC).", "Of these, the runs added for the analysis of the shells (methods run: r²SCAN) used 7.7 vCPU-minutes.", "Of these, the runs added for the analysis of the band edges (methods run: r²SCAN) used 8.0 vCPU-minutes.", "A calculation may also rest on runs that weren't added for it."]}}